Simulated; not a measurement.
{"material": "MoNi₃ on Ge(001)", "family": "metallic compounds on silicon and germanium", "design": {"semiconductor": "Ge", "face": "(001)", "contact": "MoNi3"}, "name": "MoNi₃ on Ge(001)", "semiconductor": "Ge", "semiconductor_face": "(001)", "contact": "MoNi3", "contact_structure": "relaxed from COD 1522820", "contact_space_group": "Pmmn", "spin": "none, so any magnetic order is left out", "terminating_element": null, "segregated_element": null, "method": "Periodic cells of alternating semiconductor and contact, each with two interfaces and its own orientation of the contact, which takes the strain. The learned potential PET-MAD chose each cell's endings and arrangement. Our DFT code then relaxed all but the semiconductor's middle in r²SCAN (PAW, 480 eV). A barrier joins r²SCAN's Fermi level to the bulk's HSE06 band edges through the electrostatic potential in that middle, with spin–orbit coupling in the valence edge. It and the interface energy are means of the cell's two interfaces. The interface energy is against the bulk semiconductor and the strained contact, whose strain energy is the learned potential's, at the chemical potentials given, which are in the middle of any range that is left free, and against the pure element for any added atoms. That with no reservoir has each cell at the potentials that favour it least, of those that the two crystals allow. A relaxation has settled once its forces are under 0.12 eV/Å and the next step promises under 0.03 eV, or once they are under 0.35 eV/Å and two steps have gained under 0.03 eV.", "check_against_measurements": {"summary": "This method failed its comparison with measurements on such contacts. Against published barriers of 12 compound contacts on Si and Ge, half of them sputtered nitrides and most with one reading, it was 0.30 eV off (root mean square). The difference between two contacts was 0.36 eV off, which is worse than the 0.26 eV of predicting none, and had the right sign in only 7 of 18 pairs that differ by 0.2 eV or more. Three of the nitrides, including the worst miss, had an amorphous layer at the interface, which the calculation lacks, but it fails without them too. SiGe and interface energies are unchecked. So these values are this method's, and aren't known to be a real contact's.", "properties": {}}, "known_limit": "In the comparison with measurements, six of the seven contacts on Ge whose electron barriers were calculated under 0.35 eV measure 0.49 to 0.60 eV. So a low calculated electron barrier on Ge, or a high one for holes, is probably not a real contact's.", "notes": ["every interface is clean and at 0 K; the search lets the outer 3 to 4 Å of each crystal mix, which for a reactive metal can take up most or all of the contact, as that may be only 11 Å thick", "the search is short and can miss the lowest arrangement, and the barriers have no image lowering or band bending", "the k-mesh is shifted to leave out the zone's centre, so states at a band's very edge aren't sampled; a negative barrier means that the Fermi level lies in the band, and its size is rough", "VASP supplied the band edges' small steps from the k-mesh to the true extrema, and the spin–orbit shift"], "caution": "Some of these results are doubtful; see the notes after them.", "electron_barrier_eV": 0.55, "hole_barrier_eV": 0.11, "hse06_band_gap_eV": 0.65, "interface_energy_J_per_m2": 0.59, "interface_energy_with_no_reservoir_J_per_m2": 0.63, "values_are": "means over the cells", "cells_without_a_result": 0, "barrier_standard_error_eV": 0.14, "barrier_standard_error_is": "from the 0.14 eV by which such a contact's cells usually scatter", "chemical_potentials_against_the_elements_eV": {"Ge": 0.0, "Mo": -0.11, "Ni": -0.04}, "cells": [{"contact_face": "(010)", "contact_strains_percent": [6.9, 1.5], "area_angstrom2": 80.5, "formula": "Ge89Mo20Ni71", "electron_barrier_eV": 0.55, "hole_barrier_eV": 0.11, "interface_energy_J_per_m2": 0.59, "rough_electron_barriers_at_the_semiconductors_upper_and_lower_faces_from_the_field_in_its_middle_eV": [0.62, 0.47], "k_mesh": [4, 4, 1], "largest_force_eV_per_angstrom": 0.067, "relaxation_settled": true, "thickest_mixed_layer_angstrom": 1.7, "contact_atoms": 91, "contact_atoms_over_3.6_angstrom_from_the_semiconductors": 54, "structure_from_the_learned_potential": {"lattice_angstrom": [[4.013, 8.027, 0.0], [-8.027, 4.013, 0.0], [-1.043, -2.893, 38.195]], "species": ["Ni", "Ni", "Ni", "Ni", "Ni", "Ni", "Ni", "Ni", "Mo", "Ni", "Mo", "Ni", "Mo", "Mo", "Ni", "Ni", "Ni", "Ni", "Ni", "Ni", "Ni", "Ni", "Ni", "Ni", "Ge", "Ge", "Ge", "Ge", "Ge", "Ge", "Ge", "Ge", "Ni", "Ge", "Ge", "Ge", "Ge", "Ge", "Ge", "Ge", "Ge", "Ge", "Ge", "Ge", "Ge", "Ge", "Ge", "Ge", "Ge", "Ge", "Ge", "Ge", "Ge", "Ge", "Ge", "Ge", "Ge", "Ge", "Ge", "Ge", "Ge", "Ge", "Ge", "Ge", "Ge", "Ge", "Ge", "Ge", "Ge", "Ge", "Ge", "Ge", "Ge", "Ge", "Ge", "Ge", "Ge", "Ge", "Ge", "Ge", "Ge", "Ge", "Ge", "Ge", "Ge", "Ge", "Ge", "Ge", "Ge", "Ge", "Ge", "Ge", "Ge", "Ge", "Ge", "Ge", "Ge", "Ge", "Ge", "Ge", "Ge", "Ge", "Ge", "Ge", "Ge", "Ge", "Ge", "Ge", "Ge", "Ni", "Ni", "Ge", "Ni", "Ge", "Ge", "Ge", "Ni", "Ni", "Ni", "Ni", "Ni", "Ni", "Ni", "Ge", "Ni", "Ni", "Mo", "Ni", "Mo", "Mo", "Ni", "Mo", "Ni", "Ni", "Ni", "Ni", "Ni", "Ni", "Ni", "Ni", "Mo", "Mo", "Mo", "Mo", "Ni", "Ni", "Ni", "Ni", "Ni", "Ni", "Ni", "Ni", "Ni", "Ni", "Ni", "Ni", "Ni", "Ni", "Ni", "Ni", "Mo", "Mo", "Mo", "Mo", "Ni", "Ni", "Ni", "Ni", "Ni", "Ni", "Ni", "Ni", "Mo", "Mo", "Mo", "Mo", "Ni", "Ni", "Ni", "Ni"], "cartesian_positions_angstrom": [[-6.304, 6.632, -16.03], [-0.312, 8.634, -16.016], [-2.082, 1.992, -16.011], [-2.323, 4.625, -16.002], [-4.358, 10.637, -15.983], [-6.069, 4.014, -15.984], [-0.054, 6.006, -15.962], [-4.092, 8.009, -15.924], [-0.074, 1.018, -14.894], [-0.328, 3.55, -14.868], [-2.084, 7.037, -14.836], [-2.362, 9.669, -14.818], [-4.088, 2.994, -14.815], [1.934, 5.006, -14.746], [1.725, 7.685, -14.675], [-4.3, 5.636, -14.639], [-0.509, 8.711, -13.653], [-6.427, 6.657, -13.648], [-2.087, 4.713, -13.593], [-4.225, 10.633, -13.546], [-2.092, 2.089, -13.53], [0.031, 6.237, -13.478], [-6.064, 4.075, -13.477], [-4.084, 8.059, -13.337], [-0.045, 4.015, -12.587], [-2.238, 9.864, -12.433], [-0.148, 0.638, -12.415], [-3.882, 3.867, -12.379], [-2.104, 6.783, -12.276], [1.161, 8.188, -12.257], [2.182, 5.671, -12.172], [-4.875, 6.205, -12.032], [-1.96, 3.638, -11.024], [-0.115, 2.282, -10.645], [-3.046, 1.739, -10.22], [-1.259, 6.078, -9.982], [-1.549, 9.973, -9.976], [1.356, 5.979, -9.822], [-5.891, 6.121, -9.765], [-2.013, 4.03, -8.679], [1.913, 8.064, -8.587], [-5.967, 3.973, -8.588], [-1.934, 8.012, -8.532], [2.013, 4.084, -8.39], [4.001, 8.021, -7.209], [-3.985, 4.039, -7.146], [-0.065, 3.961, -7.102], [-3.951, 8.075, -7.096], [0.013, 8.026, -7.03], [0.011, 10.066, -5.675], [-4.005, 6.041, -5.694], [-4.003, 10.076, -5.692], [-0.01, 1.961, -5.694], [-0.012, 5.985, -5.67], [2.007, 6.02, -4.257], [-2.007, 2.007, -4.257], [-2.007, 6.02, -4.257], [-2.007, 10.033, -4.257], [-6.02, 6.02, -4.257], [2.007, 8.027, -2.838], [-2.007, 4.013, -2.838], [-2.007, 8.027, -2.838], [-6.02, 4.013, -2.838], [-6.02, 8.027, -2.838], [-4.013, 8.027, -1.419], [0.0, 0.0, -1.419], [0.0, 4.013, -1.419], [0.0, 8.027, -1.419], [-4.013, 4.013, -1.419], [-4.013, 10.033, 0.0], [0.0, 2.007, 0.0], [0.0, 6.02, 0.0], [0.0, 10.033, 0.0], [-4.013, 6.02, 0.0], [-2.007, 6.02, 1.419], [-2.007, 10.033, 1.419], [-6.02, 6.02, 1.419], [2.007, 6.02, 1.419], [-2.007, 2.007, 1.419], [-2.007, 8.027, 2.838], [-6.02, 4.013, 2.838], [-6.02, 8.027, 2.838], [2.007, 8.027, 2.838], [-2.007, 4.013, 2.838], [0.0, 4.013, 4.257], [0.0, 8.027, 4.257], [-4.013, 4.013, 4.257], [-4.013, 8.027, 4.257], [0.0, 0.0, 4.257], [-0.069, 6.032, 5.722], [-0.006, 10.018, 5.67], [-3.962, 6.022, 5.68], [-3.998, 10.024, 5.704], [-0.028, 2.016, 5.661], [-6.008, 6.004, 7.004], [1.976, 6.024, 7.087], [-2.033, 2.038, 7.109], [-1.966, 9.925, 7.144], [-2.045, 6.089, 7.261], [-6.051, 3.983, 8.386], [-5.986, 7.984, 8.416], [2.156, 8.05, 8.506], [-2.201, 3.999, 8.597], [-1.95, 8.072, 8.821], [-0.012, 3.718, 9.743], [-3.902, 11.785, 9.961], [-4.158, 8.352, 10.104], [-4.474, 4.001, 10.229], [0.853, 8.294, 10.518], [-2.326, 4.031, 10.963], [-1.329, 7.914, 11.099], [0.94, 1.876, 11.197], [2.932, 6.204, 11.224], [-3.256, 6.28, 11.386], [0.822, 5.224, 11.442], [-1.584, 10.212, 11.475], [-5.121, 5.117, 12.365], [-5.464, 7.728, 12.371], [-3.39, 1.766, 12.359], [-3.359, 11.69, 12.378], [-3.293, 9.0, 12.455], [0.838, 7.228, 12.522], [-1.284, 5.817, 12.552], [-1.228, 2.785, 12.579], [2.621, 8.605, 13.619], [-3.384, 6.793, 13.683], [-3.121, 4.214, 13.676], [-5.308, 2.866, 13.674], [2.84, 6.07, 13.685], [-1.154, 8.193, 13.694], [0.615, 4.666, 13.717], [0.934, 2.042, 13.748], [-3.365, 1.746, 14.834], [-7.391, 3.7, 14.845], [-5.385, 7.733, 14.876], [-5.099, 5.119, 14.888], [-3.135, 9.131, 14.898], [-1.358, 5.773, 14.932], [0.873, 7.123, 14.924], [-1.113, 3.12, 14.938], [-5.361, 2.719, 16.111], [-1.35, 0.712, 16.054], [-3.355, 6.742, 16.118], [0.658, 4.74, 16.139], [2.909, 6.11, 16.109], [-1.098, 8.132, 16.116], [0.898, 2.095, 16.154], [-3.095, 4.104, 16.101], [-3.115, 9.133, 17.323], [0.898, 7.128, 17.329], [-5.123, 5.108, 17.331], [-1.113, 3.108, 17.346], [-7.382, 3.73, 17.309], [-3.362, 1.732, 17.308], [-5.377, 7.748, 17.339], [-1.362, 5.747, 17.356], [-5.381, 2.74, 18.56], [-1.371, 0.731, 18.513], [-3.384, 6.751, 18.55], [0.633, 4.742, 18.576], [2.888, 6.124, 18.53], [-1.124, 8.138, 18.547], [0.884, 2.108, 18.574], [-3.134, 4.116, 18.546], [-7.37, 3.736, 19.734], [-3.367, 1.731, 19.743], [-5.379, 7.746, 19.763], [-1.362, 5.745, 19.758], [-3.107, 9.13, 19.775], [0.895, 7.121, 19.768], [-5.124, 5.111, 19.805], [-1.103, 3.109, 19.792], [-5.349, 2.727, 21.039], [-1.337, 0.728, 20.94], [-3.36, 6.746, 20.984], [0.654, 4.729, 21.032], [2.923, 6.108, 20.925], [-1.097, 8.123, 20.969], [0.909, 2.102, 21.014], [-3.1, 4.106, 20.971]]}, "structure_relaxed_in_r2scan": {"lattice_angstrom": [[4.013, 8.027, 0.0], [-8.027, 4.013, 0.0], [-1.053, -2.876, 38.176]], "species": ["Ni", "Ni", "Ni", "Ni", "Ni", "Ni", "Ni", "Ni", "Mo", "Ni", "Mo", "Ni", "Mo", "Mo", "Ni", "Ni", "Ni", "Ni", "Ni", "Ni", "Ni", "Ni", "Ni", "Ni", "Ge", "Ge", "Ge", "Ge", "Ge", "Ge", "Ge", "Ge", "Ni", "Ge", "Ge", "Ge", "Ge", "Ge", "Ge", "Ge", "Ge", "Ge", "Ge", "Ge", "Ge", "Ge", "Ge", "Ge", "Ge", "Ge", "Ge", "Ge", "Ge", "Ge", "Ge", "Ge", "Ge", "Ge", "Ge", "Ge", "Ge", "Ge", "Ge", "Ge", "Ge", "Ge", "Ge", "Ge", "Ge", "Ge", "Ge", "Ge", "Ge", "Ge", "Ge", "Ge", "Ge", "Ge", "Ge", "Ge", "Ge", "Ge", "Ge", "Ge", "Ge", "Ge", "Ge", "Ge", "Ge", "Ge", "Ge", "Ge", "Ge", "Ge", "Ge", "Ge", "Ge", "Ge", "Ge", "Ge", "Ge", "Ge", "Ge", "Ge", "Ge", "Ge", "Ge", "Ge", "Ge", "Ni", "Ni", "Ge", "Ni", "Ge", "Ge", "Ge", "Ni", "Ni", "Ni", "Ni", "Ni", "Ni", "Ni", "Ge", "Ni", "Ni", "Mo", "Ni", "Mo", "Mo", "Ni", "Mo", "Ni", "Ni", "Ni", "Ni", "Ni", "Ni", "Ni", "Ni", "Mo", "Mo", "Mo", "Mo", "Ni", "Ni", "Ni", "Ni", "Ni", "Ni", "Ni", "Ni", "Ni", "Ni", "Ni", "Ni", "Ni", "Ni", "Ni", "Ni", "Mo", "Mo", "Mo", "Mo", "Ni", "Ni", "Ni", "Ni", "Ni", "Ni", "Ni", "Ni", "Mo", "Mo", "Mo", "Mo", "Ni", "Ni", "Ni", "Ni"], "cartesian_positions_angstrom": [[-6.311, 6.623, -16.007], [-0.304, 8.602, -16.022], [-2.08, 1.982, -16.024], [-2.325, 4.602, -15.99], [-4.344, 10.608, -15.96], [-6.057, 3.992, -15.987], [-0.042, 5.977, -15.957], [-4.086, 7.988, -15.934], [-0.088, 0.98, -14.909], [-0.354, 3.506, -14.874], [-2.095, 7.024, -14.835], [-2.341, 9.636, -14.821], [-4.09, 2.964, -14.79], [1.936, 4.971, -14.702], [1.729, 7.647, -14.688], [-4.312, 5.628, -14.644], [-0.482, 8.686, -13.65], [-6.468, 6.619, -13.609], [-2.093, 4.705, -13.58], [-4.16, 10.584, -13.506], [-2.07, 2.058, -13.569], [0.011, 6.227, -13.5], [-6.061, 4.084, -13.49], [-4.098, 8.004, -13.364], [-0.037, 4.039, -12.621], [-2.136, 9.893, -12.428], [-0.161, 0.624, -12.447], [-3.886, 3.911, -12.373], [-2.064, 6.832, -12.276], [1.156, 8.305, -12.185], [2.124, 5.84, -12.177], [-4.872, 6.207, -12.016], [-1.922, 3.695, -11.006], [-0.094, 2.283, -10.704], [-3.027, 1.807, -10.119], [-1.258, 6.091, -9.99], [-1.536, 9.99, -9.946], [1.34, 6.01, -9.815], [-5.9, 6.117, -9.749], [-2.035, 4.052, -8.656], [1.894, 8.08, -8.55], [-5.991, 3.978, -8.56], [-1.943, 8.003, -8.524], [2.004, 4.1, -8.397], [3.985, 8.027, -7.184], [-4.006, 4.039, -7.124], [-0.061, 3.962, -7.098], [-3.963, 8.07, -7.094], [-0.012, 8.028, -7.01], [0.01, 10.065, -5.665], [-4.008, 6.044, -5.685], [-4.004, 10.068, -5.686], [-0.009, 1.969, -5.686], [-0.019, 5.988, -5.666], [2.007, 6.02, -4.257], [-2.007, 2.007, -4.257], [-2.007, 6.02, -4.257], [-2.007, 10.033, -4.257], [-6.02, 6.02, -4.257], [2.007, 8.027, -2.838], [-2.007, 4.013, -2.838], [-2.007, 8.027, -2.838], [-6.02, 4.013, -2.838], [-6.02, 8.027, -2.838], [-4.013, 8.027, -1.419], [0.0, 0.0, -1.419], [0.0, 4.013, -1.419], [0.0, 8.027, -1.419], [-4.013, 4.013, -1.419], [-4.013, 10.033, 0.0], [0.0, 2.007, 0.0], [0.0, 6.02, 0.0], [0.0, 10.033, 0.0], [-4.013, 6.02, 0.0], [-2.007, 6.02, 1.419], [-2.007, 10.033, 1.419], [-6.02, 6.02, 1.419], [2.007, 6.02, 1.419], [-2.007, 2.007, 1.419], [-2.007, 8.027, 2.838], [-6.02, 4.013, 2.838], [-6.02, 8.027, 2.838], [2.007, 8.027, 2.838], [-2.007, 4.013, 2.838], [0.0, 4.013, 4.257], [0.0, 8.027, 4.257], [-4.013, 4.013, 4.257], [-4.013, 8.027, 4.257], [0.0, 0.0, 4.257], [-0.058, 6.032, 5.713], [-0.014, 10.016, 5.66], [-3.964, 6.022, 5.673], [-3.983, 10.032, 5.701], [-0.02, 2.017, 5.658], [-6.006, 5.994, 7.003], [1.988, 6.037, 7.071], [-2.035, 2.037, 7.082], [-1.959, 9.935, 7.152], [-2.046, 6.101, 7.245], [-5.996, 3.991, 8.427], [-6.009, 7.991, 8.384], [2.176, 8.066, 8.491], [-2.195, 4.0, 8.558], [-1.98, 8.074, 8.82], [-0.002, 3.713, 9.743], [-3.889, 11.767, 9.951], [-4.202, 8.329, 10.064], [-4.43, 3.953, 10.329], [0.852, 8.27, 10.506], [-2.226, 4.059, 10.895], [-1.316, 7.906, 11.09], [0.953, 1.891, 11.214], [2.939, 6.183, 11.201], [-3.26, 6.314, 11.378], [0.825, 5.24, 11.451], [-1.59, 10.162, 11.504], [-5.122, 5.144, 12.378], [-5.48, 7.734, 12.355], [-3.378, 1.789, 12.354], [-3.369, 11.71, 12.367], [-3.303, 8.972, 12.456], [0.86, 7.251, 12.521], [-1.284, 5.812, 12.547], [-1.205, 2.834, 12.565], [2.628, 8.634, 13.628], [-3.39, 6.792, 13.694], [-3.13, 4.218, 13.649], [-5.318, 2.894, 13.679], [2.84, 6.068, 13.662], [-1.171, 8.183, 13.672], [0.587, 4.649, 13.726], [0.922, 2.039, 13.76], [-3.382, 1.732, 14.822], [-7.402, 3.684, 14.835], [-5.393, 7.741, 14.863], [-5.109, 5.104, 14.902], [-3.134, 9.111, 14.898], [-1.37, 5.771, 14.921], [0.879, 7.107, 14.917], [-1.12, 3.1, 14.936], [-5.354, 2.707, 16.102], [-1.356, 0.679, 16.046], [-3.349, 6.728, 16.109], [0.662, 4.728, 16.134], [2.917, 6.103, 16.1], [-1.082, 8.126, 16.114], [0.914, 2.09, 16.157], [-3.103, 4.082, 16.091], [-3.109, 9.121, 17.306], [0.903, 7.109, 17.316], [-5.111, 5.099, 17.331], [-1.105, 3.094, 17.332], [-7.395, 3.726, 17.315], [-3.37, 1.733, 17.313], [-5.391, 7.749, 17.343], [-1.377, 5.751, 17.354], [-5.395, 2.739, 18.548], [-1.39, 0.731, 18.507], [-3.408, 6.758, 18.54], [0.618, 4.752, 18.567], [2.878, 6.123, 18.52], [-1.131, 8.14, 18.534], [0.874, 2.107, 18.573], [-3.139, 4.12, 18.536], [-7.379, 3.736, 19.723], [-3.382, 1.733, 19.73], [-5.392, 7.746, 19.753], [-1.374, 5.745, 19.738], [-3.096, 9.118, 19.757], [0.9, 7.106, 19.76], [-5.118, 5.098, 19.79], [-1.091, 3.099, 19.786], [-5.357, 2.717, 21.052], [-1.322, 0.734, 20.934], [-3.353, 6.74, 20.979], [0.669, 4.717, 21.036], [2.957, 6.114, 20.897], [-1.1, 8.112, 20.956], [0.916, 2.092, 21.012], [-3.081, 4.1, 20.956]]}}], "notes_on_the_results": {"notes": ["in its cell the two crystals have mixed, so the interface isn't abrupt: the barrier there is that of the mixed layer found, and not of the contact's own crystal and face, and the interface energy includes the heat of that reaction, as far as this thin cell and short search let it go"]}, "run_times": ["structure search with the learned potential PET-MAD (180 atoms): 604 s on 16 vCPUs (Intel Xeon).", "r²SCAN relaxation in our DFT code (180 atoms): 353 s on 16 vCPUs (AMD EPYC).", "r²SCAN single point in our DFT code (180 atoms): 569 s on 60 vCPUs (AMD EPYC)."]}